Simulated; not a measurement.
{"formula": "Ba3Lu2O6", "space_group": "I4/mmm", "property": "core-level binding energy in X-ray photoemission", "of": {"line": "Lu 4d5/2"}, "method": {"name": "HSE06 without the valence electrons' spin–orbit coupling, with a core electron taken out of one atom in a supercell of 44 atoms, and the valence electrons relaxed (ΔSCF)", "program": "dft", "known_error": "In our tests without moments, this calculation in HSE06 put 15 measured lines of elements past Ti too low by 0.4 to 2.8 eV, so only differences between one element's crystals should be set against measurements."}, "notes": ["The hole leaves the supercell charged. The DFT code adds 0.56 eV for its periodic images, with the electrons' permittivity of 3.8 to 4.1 that it gives in r²SCAN.", "Counted from the valence band's top, an energy tells as much of that top as of the atom's charge, and a spectrum that is counted from the Fermi level would lie higher.", "The energies are the calculation's own, with no measured line to set their scale. In the supercell, the DFT code's search for a lower state of the electrons was off. Satellites, vibrations and surfaces are left out.", "The remaining notes are on the crystal's structure and ground state.", "The gap in r²SCAN is typically 20 to 30% too narrow, by our tests."], "values": {"binding_energy_from_the_valence_band_top_eV": 187.51, "counted_from": "the valence band's top"}, "structure": {"cell": {"a": 4.296, "c": 21.443}, "sites": [["Ba", "2a", 0, 0, 0], ["Ba", "4e", 0, 0, 0.1825], ["Lu", "4e", 0, 0, 0.3982], ["O", "4e", 0, 0, 0.3021], ["O", "8g", 0, 0.5, 0.0838]], "relaxed_in": "r²SCAN", "starting_structure": "a calculated one, made by putting other elements into a structure from the Materials Project or the Crystallography Open Database and relaxing it with the learned potential PET-OMat"}, "ground_state": {"method": "r²SCAN", "program": "dft", "energy_above_hull_meV_per_atom": 16, "magnetic_order": "none"}, "notes_on_the_results": {"notes": ["The same calculation in plain r²SCAN gives 188.97 eV. Part of that difference is the core's own, and alike in all of the element's crystals."]}, "run_times": {"this_property": ["HSE06 single point (11 atoms, 36 k-points): 16 s on 16 vCPUs (AMD EPYC).", "r²SCAN DFPT permittivity and Born charges with their ground state (11 atoms, 100 k-points, further k-points of its own for the field's response): 13 s on 16 vCPUs (AMD EPYC).", "pydefect, image-charge correction: 2 s on 4 vCPUs (Intel Xeon).", "HSE06 ΔSCF core-level binding energy from a ground state and a spin-polarised core-hole run (44 atoms, 9 k-points): 24 min on 16 vCPUs (AMD EPYC).", "r²SCAN single point (11 atoms, 36 k-points): 9 s on 4 vCPUs (AMD EPYC).", "r²SCAN ΔSCF core-level binding energy from a ground state and a spin-polarised core-hole run (44 atoms, 9 k-points): 58 s on 16 vCPUs (AMD EPYC).", "Together these used 6.9 vCPU-hours."]}}